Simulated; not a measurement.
{"material": "amorphous Zr₀.₇Zn₀.₃O₁.₇ on 4H-SiC", "family": "amorphous insulators on GaN and silicon carbide", "design": {"channel": "4H-SiC", "host": "Zr", "guest": "Zn", "share": 0.3, "nitrogen": 0}, "what": "one cell of amorphous Zr₀.₇Zn₀.₃O₁.₇", "formula": "Zn12Zr28O68", "method": "Quenched from the melt with the learned potential PET-MAD, which also gave the vibrations, and relaxed with its cell in r²SCAN (our DFT code). The gap with vibrations is from one snapshot, so its difference from the gap at rest is noisy. A gap is at Γ. It passes over one filled level for every 20 anions, and up to as many empty ones that are spread over fewer than ten atoms. The optical permittivity is from r²SCAN in VASP.", "check_against_measurements": {"summary": "Barriers for holes were compared with 18 photoemission values from three groups, mostly of simple oxides on GaN. A change of insulator within one group's values was 0.63 eV off, against 1.03 eV for predicting no change, but among the metal oxides alone it was hardly better than predicting no change. Barriers for electrons failed the same check (1.6 eV off, no better than no change), and oxynitrides, the interface's own dipole and the other properties are unchecked.", "properties": {"barrier for holes": {"bar": "missed, with an error in a change of 0.63 eV, where 0.5 was allowed and predicting no change gives 1.03", "least_change_taken_as_resolved": "0.65 eV"}}, "failed": {"barrier for electrons": "an error in a change of 1.63 eV, against a bar of 0.50 and 1.60 for predicting no change"}}, "known_limit": "Against 12 measured cases on GaN and SiC, ten of this method's conduction edges were within about 0.8 eV, as often high as low. MgO's was about 3 eV too low, and that of an oxide of Al and Ti 1.5 eV too high. So a change in the barrier for electrons between insulators was no better than predicting none.", "caveats": ["By our own rule, a cell is partly crystallised if its cations' strongest Bragg peak is over half a perfect crystal's. Glassy ones have 0.15 to 0.4 of it, and some lie between.", "The hybrid's gaps of these glasses can miss those of real films by about 2 eV either way. Silica's is 9.9 eV against a measured 8.9 (Afanas'ev and Stesmans, 2000), and MgO's barriers on GaN are 2.3 eV for holes and 0.1 for electrons, against a measured 1.2 and 2.8 (Supardan and colleagues, 2019)."], "quench_ps": 15.0, "partly_crystallised": false, "density_g_cm3": 5.372, "optical_permittivity_zz": 4.358, "gap_ev": {"r2scan": 3.967, "hse06": 5.085, "dielectric_dependent_pbe0": 5.642, "dielectric_dependent_pbe0_with_vibrations": 5.497}, "cations": {"Zn": {"anions_around": 4.25, "median_bond_angstrom": 1.982}, "Zr": {"anions_around": 6.25, "median_bond_angstrom": 2.117}}, "largest_force_left_ev_angstrom": 0.013, "structure_from_learned_potential": {"lattice_angstrom": [[11.179, 0.0, 0.0], [0.0, 11.179, 0.0], [0.0, 0.0, 11.179]], "sites_fractional": [["Zr", 0.3899, 0.9482, 0.3637], ["Zn", 0.0517, 0.2393, 0.1496], ["Zr", 0.0577, 0.4139, 0.8981], ["O", 0.6889, 0.7639, 0.8857], ["Zn", 0.7488, 0.9078, 0.8165], ["O", 0.2538, 0.9263, 0.6176], ["Zn", 0.2752, 0.5191, 0.1114], ["Zr", 0.0756, 0.952, 0.9136], ["O", 0.5952, 0.0036, 0.8916], ["O", 0.3671, 0.5887, 0.5202], ["O", 0.4457, 0.7702, 0.7426], ["Zr", 0.5541, 0.553, 0.0796], ["O", 0.8004, 0.6709, 0.4268], ["O", 0.3874, 0.2535, 0.2788], ["O", 0.4868, 0.8632, 0.5022], ["O", 0.6143, 0.1606, 0.1408], ["Zr", 0.0732, 0.967, 0.2192], ["O", 0.9428, 0.8256, 0.2055], ["Zn", 0.236, 0.156, 0.9729], ["Zr", 0.2237, 0.2981, 0.3781], ["Zn", 0.9084, 0.8042, 0.3807], ["Zr", 0.4674, 0.4912, 0.3924], ["O", 0.1598, 0.4563, 0.5048], ["O", 0.8792, 0.4513, 0.5098], ["Zr", 0.4726, 0.2817, 0.1231], ["O", 0.0329, 0.624, 0.3246], ["O", 0.1691, 0.7014, 0.581], ["Zn", 0.9646, 0.4648, 0.3505], ["Zr", 0.8354, 0.6128, 0.6097], ["O", 0.1887, 0.5005, 0.7799], ["O", 0.311, 0.287, 0.7328], ["O", 0.2494, 0.9346, 0.2426], ["O", 0.4425, 0.5169, 0.7372], ["O", 0.5985, 0.3879, 0.4561], ["O", 0.077, 0.3531, 0.2843], ["Zr", 0.7345, 0.0427, 0.2788], ["O", 0.7669, 0.2947, 0.6938], ["Zr", 0.7527, 0.3113, 0.5158], ["O", 0.6727, 0.7236, 0.6285], ["Zr", 0.5304, 0.0051, 0.06], ["Zr", 0.6183, 0.141, 0.7541], ["O", 0.7674, 0.0318, 0.7077], ["O", 0.3624, 0.0959, 0.4747], ["O", 0.914, 0.7773, 0.6038], ["O", 0.9107, 0.6672, 0.0242], ["Zr", 0.0681, 0.8613, 0.6103], ["Zr", 0.9054, 0.1633, 0.7259], ["O", 0.1627, 0.2084, 0.5297], ["O", 0.9863, 0.1009, 0.8701], ["O", 0.7037, 0.9449, 0.126], ["O", 0.0904, 0.8166, 0.794], ["Zr", 0.3453, 0.7741, 0.5889], ["O", 0.7156, 0.5211, 0.717], ["O", 0.917, 0.0543, 0.3038], ["O", 0.5618, 0.2929, 0.8301], ["O", 0.3873, 0.9027, 0.9788], ["O", 0.7177, 0.2233, 0.3417], ["O", 0.4067, 0.6514, 0.0736], ["O", 0.0333, 0.0393, 0.6381], ["O", 0.3958, 0.4138, 0.0232], ["O", 0.0968, 0.0642, 0.073], ["Zr", 0.2741, 0.1148, 0.667], ["O", 0.7649, 0.1942, 0.8789], ["O", 0.8834, 0.9197, 0.9531], ["Zr", 0.6423, 0.7804, 0.4643], ["Zr", 0.2059, 0.6247, 0.3926], ["Zr", 0.3013, 0.4471, 0.6421], ["O", 0.3983, 0.1409, 0.0388], ["O", 0.5506, 0.0484, 0.345], ["O", 0.3032, 0.7826, 0.4052], ["O", 0.0221, 0.3079, 0.744], ["O", 0.4657, 0.8895, 0.1987], ["O", 0.2216, 0.6789, 0.2113], ["Zn", 0.8526, 0.0968, 0.9893], ["Zr", 0.7872, 0.786, 0.043], ["Zr", 0.7523, 0.3121, 0.1772], ["Zr", 0.5812, 0.6426, 0.7709], ["O", 0.138, 0.2941, 0.0028], ["O", 0.567, 0.6438, 0.3727], ["O", 0.2984, 0.4831, 0.3052], ["O", 0.1317, 0.8323, 0.0595], ["O", 0.6786, 0.6683, 0.1409], ["O", 0.7485, 0.9041, 0.3922], ["O", 0.1202, 0.5398, 0.0333], ["O", 0.8782, 0.2041, 0.1232], ["O", 0.893, 0.195, 0.5261], ["Zr", 0.3203, 0.8099, 0.1167], ["Zn", 0.4177, 0.3797, 0.8524], ["Zn", 0.1072, 0.6502, 0.758], ["Zr", 0.7251, 0.3866, 0.8606], ["O", 0.6458, 0.3723, 0.0466], ["O", 0.8847, 0.4108, 0.9396], ["O", 0.2173, 0.0511, 0.8343], ["O", 0.1368, 0.1331, 0.3109], ["O", 0.0515, 0.9114, 0.4276], ["O", 0.8183, 0.4551, 0.2553], ["Zn", 0.0278, 0.4196, 0.6155], ["Zn", 0.4345, 0.9286, 0.8158], ["O", 0.4432, 0.0715, 0.7182], ["O", 0.3762, 0.3458, 0.4942], ["Zn", 0.7261, 0.5935, 0.2911], ["Zr", 0.5047, 0.202, 0.434], ["Zr", 0.0477, 0.6756, 0.1369], ["Zr", 0.026, 0.0994, 0.4563], ["O", 0.6146, 0.1797, 0.5696], ["O", 0.6111, 0.5388, 0.9134], ["O", 0.967, 0.5586, 0.7182], ["O", 0.5383, 0.4418, 0.2261]]}, "structure_after_r2scan": {"lattice_angstrom": [[11.146, -0.263, 0.152], [-0.263, 11.122, -0.238], [0.152, -0.238, 11.052]], "sites_fractional": [["Zr", 0.4015, 0.9424, 0.36], ["Zn", 0.0513, 0.2227, 0.1588], ["Zr", 0.0558, 0.3866, 0.9055], ["O", 0.686, 0.7684, 0.8858], ["Zn", 0.7813, 0.8702, 0.7686], ["O", 0.2509, 0.9204, 0.6236], ["Zn", 0.2751, 0.5227, 0.0675], ["Zr", 0.0759, 0.959, 0.9144], ["O", 0.5829, 0.0097, 0.8854], ["O", 0.3702, 0.5864, 0.5409], ["O", 0.4385, 0.7722, 0.7396], ["Zr", 0.5575, 0.5616, 0.0766], ["O", 0.8065, 0.686, 0.4351], ["O", 0.3992, 0.2654, 0.2945], ["O", 0.4892, 0.8707, 0.5048], ["O", 0.6272, 0.1747, 0.1377], ["Zr", 0.0836, 0.9614, 0.2201], ["O", 0.9389, 0.8185, 0.194], ["Zn", 0.2504, 0.1596, 0.9815], ["Zr", 0.2217, 0.3023, 0.3854], ["Zn", 0.8959, 0.8239, 0.3674], ["Zr", 0.468, 0.4858, 0.4054], ["O", 0.1546, 0.4549, 0.5093], ["O", 0.8769, 0.458, 0.5077], ["Zr", 0.4866, 0.2924, 0.1349], ["O", 0.0353, 0.6209, 0.3146], ["O", 0.1604, 0.7021, 0.5577], ["Zn", 0.96, 0.4612, 0.3464], ["Zr", 0.8202, 0.6148, 0.6138], ["O", 0.1542, 0.5036, 0.7767], ["O", 0.2948, 0.2889, 0.7484], ["O", 0.2544, 0.9236, 0.2503], ["O", 0.4242, 0.5186, 0.7636], ["O", 0.5995, 0.3755, 0.4502], ["O", 0.0729, 0.3446, 0.2914], ["Zr", 0.7497, 0.0638, 0.2677], ["O", 0.7767, 0.2974, 0.6936], ["Zr", 0.7582, 0.3055, 0.5085], ["O", 0.6694, 0.7388, 0.6403], ["Zr", 0.5347, 0.0127, 0.0572], ["Zr", 0.6199, 0.1338, 0.7498], ["O", 0.7647, 0.0239, 0.7008], ["O", 0.3552, 0.0858, 0.4767], ["O", 0.8997, 0.7846, 0.6543], ["O", 0.9245, 0.6759, 0.9925], ["Zr", 0.0694, 0.8485, 0.6171], ["Zr", 0.9032, 0.158, 0.7287], ["O", 0.1641, 0.2084, 0.5373], ["O", 0.9878, 0.1118, 0.8764], ["O", 0.715, 0.9597, 0.1071], ["O", 0.0958, 0.8114, 0.801], ["Zr", 0.3438, 0.7705, 0.5845], ["O", 0.6836, 0.519, 0.6926], ["O", 0.9295, 0.0436, 0.3036], ["O", 0.5681, 0.2974, 0.82], ["O", 0.3801, 0.9113, 0.979], ["O", 0.7612, 0.2404, 0.3274], ["O", 0.4169, 0.6577, 0.0416], ["O", 0.0399, 0.0344, 0.6448], ["O", 0.4013, 0.4116, 0.0277], ["O", 0.1088, 0.0622, 0.0775], ["Zr", 0.2671, 0.1142, 0.6665], ["O", 0.7604, 0.1932, 0.8778], ["O", 0.8905, 0.9129, 0.9313], ["Zr", 0.6463, 0.793, 0.4729], ["Zr", 0.2031, 0.6165, 0.3847], ["Zr", 0.2864, 0.4513, 0.6583], ["O", 0.4067, 0.1482, 0.0484], ["O", 0.5523, 0.0643, 0.3361], ["O", 0.3218, 0.7648, 0.3932], ["O", 0.0145, 0.31, 0.7414], ["O", 0.4733, 0.8862, 0.1897], ["O", 0.2244, 0.657, 0.1885], ["Zn", 0.8329, 0.0789, 0.9787], ["Zr", 0.7914, 0.789, 0.0333], ["Zr", 0.7821, 0.3224, 0.1368], ["Zr", 0.5679, 0.6455, 0.7752], ["O", 0.1489, 0.294, 0.0158], ["O", 0.5767, 0.6415, 0.3935], ["O", 0.3021, 0.4768, 0.3217], ["O", 0.1351, 0.8296, 0.0632], ["O", 0.6879, 0.6756, 0.1445], ["O", 0.7403, 0.9155, 0.3787], ["O", 0.1118, 0.5422, 0.0085], ["O", 0.8788, 0.1748, 0.1242], ["O", 0.8951, 0.1858, 0.5287], ["Zr", 0.3234, 0.8056, 0.1088], ["Zn", 0.4186, 0.367, 0.854], ["Zn", 0.0375, 0.6494, 0.8403], ["Zr", 0.7261, 0.3917, 0.8513], ["O", 0.6445, 0.3817, 0.0449], ["O", 0.8801, 0.3888, 0.9725], ["O", 0.2197, 0.0542, 0.8383], ["O", 0.1462, 0.1289, 0.3151], ["O", 0.0451, 0.9019, 0.4335], ["O", 0.8283, 0.4706, 0.2345], ["Zn", 0.0205, 0.4403, 0.6297], ["Zn", 0.4223, 0.9353, 0.8113], ["O", 0.4384, 0.0806, 0.7138], ["O", 0.3718, 0.3455, 0.5129], ["Zn", 0.727, 0.5944, 0.296], ["Zr", 0.4953, 0.2027, 0.4477], ["Zr", 0.045, 0.6718, 0.1314], ["Zr", 0.0295, 0.0922, 0.4639], ["O", 0.6246, 0.1736, 0.5624], ["O", 0.6269, 0.5434, 0.9096], ["O", 0.9249, 0.5522, 0.7405], ["O", 0.5354, 0.465, 0.2287]]}, "run_times": ["r²SCAN and HSE06 on the channel's crystal in our DFT code (8 atoms): 8 s on 16 vCPUs (Intel Xeon).", "melt, quench and vibrations of the glass with PET-MAD, 6 runs (108 atoms): 2,171 to 2,923 s each on 4 vCPUs (AMD EPYC).", "r²SCAN relaxation of the glass in our DFT code, 6 runs (108 atoms): 255 to 839 s each on 16 vCPUs (Intel Xeon).", "levels of the glass in our DFT code, once with HSE06 and twice with dielectric-dependent PBE0, 6 runs (108 atoms): 360 to 700 s each on 16 vCPUs (Intel Xeon).", "melt and quench of the insulator on the channel with PET-MAD, 10 runs (280 atoms): 532 to 2,054 s each on 16 vCPUs (AMD EPYC, Intel Xeon).", "r²SCAN relaxation of the stack in our DFT code, 10 runs (376 atoms): 250 to 514 s each on 16 vCPUs (Intel Xeon)."]}